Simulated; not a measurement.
{"material": "amorphous La₄₉Hf₂₃Zr₁₆Sc₁₂ oxide", "nominal_atomic_percent": {"Hf": 8.53, "La": 18.18, "O": 62.89, "Sc": 4.45, "Zr": 5.94}, "how_its_cells_were_made": "The learned potential PET-MAD-S 1.6 cooled 6 melts of about 100 atoms (starting temperature 3800 to 4500 K) at 83 to 99 K/ps, with its pressure corrected to DFT's, to 45% of their starting temperature, and then to 300 K in a few ps. VASP, in r²SCAN+rVV10 without spin, then relaxed each glass's atoms and volume at 0 K. Springs kept the hot anions from pairing. So fast a quench leaves more disorder than a real glass has, and the composition may really crystallise or unmix.", "cell": "Number 4 of 6. One cell's values scatter about the glass's.", "atoms_in_the_cell": {"Hf": 8, "La": 19, "O": 64, "Sc": 5, "Zr": 6}, "structure": {"method": "A learned potential's quench, last relaxed in r²SCAN+rVV10 by our DFT code.", "cubic_cell_side_angstrom": 11.374, "positions_angstrom": {"Hf": [[4.71, 6.32, 10.15], [7.47, 1.19, 6.49], [4.26, 9.28, 0.04], [0.04, 5.28, 6.58], [4.8, 10.87, 5.96], [1.59, 10.82, 7.78], [8.93, 5.96, 4.5], [10.09, 0.19, 2.4]], "La": [[7.19, 2.97, 10.74], [9.77, 8.34, 7.35], [11.15, 3.39, 1.26], [1.29, 7.69, 9.26], [7.54, 9.7, 0.06], [7.66, 9.17, 4.36], [6.3, 0.66, 2.29], [10.53, 8.25, 1.75], [9.64, 6.11, 10.4], [1.98, 1.04, 3.78], [2.37, 6.47, 1.26], [6.79, 6.42, 1.69], [1.4, 0.47, 11.13], [5.01, 6.73, 5.53], [5.28, 3.26, 4.43], [1.23, 8.3, 4.85], [3.91, 3.25, 1.03], [7.56, 5.28, 7.61], [4.9, 0.51, 9.27]], "O": [[6.78, 2.36, 8.03], [4.01, 1.56, 2.65], [5.75, 10.44, 4.06], [5.59, 4.53, 6.48], [10.42, 1.21, 9.96], [0.3, 6.82, 0.21], [9.14, 1.92, 1.81], [3.55, 11.08, 11.06], [8.62, 7.66, 0.52], [5.96, 4.87, 9.4], [10.94, 6.28, 8.25], [10.56, 1.2, 4.19], [9.42, 4.66, 6.16], [0.45, 3.78, 5.17], [1.14, 8.85, 7.14], [4.11, 1.79, 7.19], [6.31, 11.07, 7.45], [2.72, 5.35, 10.24], [4.68, 5.48, 0.72], [6.25, 3.04, 1.88], [1.79, 6.0, 5.91], [6.7, 0.75, 11.29], [3.24, 7.8, 10.53], [5.85, 7.79, 3.43], [0.46, 3.57, 7.82], [10.45, 8.45, 9.58], [10.3, 10.45, 0.5], [8.3, 10.53, 2.42], [3.99, 5.16, 3.88], [1.11, 6.58, 3.2], [5.8, 7.65, 11.22], [3.05, 8.8, 1.68], [7.76, 7.02, 5.8], [9.82, 4.35, 3.39], [4.68, 2.73, 10.11], [5.58, 9.71, 9.81], [3.54, 10.49, 7.56], [7.21, 5.1, 3.73], [8.4, 4.62, 0.81], [2.97, 4.02, 7.93], [8.88, 7.43, 3.18], [9.54, 1.85, 6.84], [10.74, 10.65, 7.71], [8.76, 4.04, 9.23], [1.83, 4.11, 2.24], [1.89, 2.7, 11.3], [5.14, 7.25, 8.28], [5.72, 8.98, 6.21], [1.86, 1.35, 8.77], [3.22, 10.55, 4.55], [2.86, 2.9, 4.94], [3.42, 7.91, 4.47], [0.5, 1.14, 1.84], [5.82, 1.16, 5.34], [8.32, 10.09, 9.2], [11.2, 4.07, 10.36], [7.89, 2.47, 4.64], [5.53, 9.86, 1.49], [1.09, 10.12, 9.64], [11.07, 9.94, 3.43], [1.18, 0.66, 6.15], [7.92, 7.45, 8.54], [8.58, 10.81, 5.86], [10.59, 6.94, 5.52]], "Sc": [[9.88, 2.98, 4.98], [2.15, 2.45, 6.85], [10.21, 2.77, 8.75], [10.43, 0.25, 5.98], [8.1, 3.53, 2.6]], "Zr": [[10.19, 10.53, 9.71], [4.88, 3.44, 8.1], [1.71, 3.73, 9.6], [2.03, 4.8, 4.19], [4.35, 9.19, 3.25], [6.4, 8.85, 8.19]]}}, "density": {"method": "The volume that VASP's r²SCAN+rVV10 gave after the learned potential's quench.", "known_error": "It was 4% from the measured density (root mean square) in 45 oxide glasses and dense films.", "g_per_cm3": 6.62}, "thermal_conductivity": {"method": "Calculated by the harmonic theory of Allen and Feldman, in r²SCAN+rVV10 without spin, by our plane-wave PAW DFT code. That relaxed the cell's atoms again at its volume, to 0.003 eV/Å, and found its force constants by perturbation theory, at 500 eV and Γ. They were interpolated to 4×4×4 wavevectors, with the long-ranged forces of the Born charges. A mode's diffusivity sums its couplings to the others by the heat flux, and we gave that sum's delta function a Gaussian's standard deviation of 0.95 meV, which is four spacings of the lower half of the modes. The modes have Bose–Einstein statistics, and the structure is frozen at every temperature. Anharmonicity, the long free paths of sound waves, any electrons' heat and a film's interfaces are left out.", "known_error": "It usually reads low, and it failed its check on films. For about 55 bulk oxide glasses at room temperature, it gave a median 0.8 of the measured value, and 0.65 to 1.1 for eight in ten. About a quarter of those were measured as diffusivities, which we multiplied by our own heat capacities. For 19 oxide and nitride films the median was 0.8 too, but that range was 0.5 to 1.6, and it predicted the changes between one laboratory's films no better than assuming none. In–Zn and In–Ga–Zn oxides read 0.45 to 0.75, and no oxide of Hf or Zr could be checked. Other temperatures are nearly unchecked, and the cold values can be much lower still, as Si₃N₄'s was at 100 K.", "at_300_k_w_per_m_k": 0.799, "along_x_y_and_z_at_300_k_w_per_m_k": [0.773, 0.851, 0.774], "by_temperature_w_per_m_k": {"100 K": 0.418, "150 K": 0.572, "200 K": 0.679, "250 K": 0.751, "300 K": 0.799, "400 K": 0.857, "500 K": 0.887, "600 K": 0.905}}, "dielectric_response": {"method": "Perturbation theory in r²SCAN+rVV10 by our DFT code, on a shifted 2×2×2 mesh, with the ions' part from the harmonic modes at Γ. One soft mode can dominate that part in a cell.", "known_error": "These weren't themselves checked against measurements. In 356 oxide cells both constants were a median 2% above those of a method in VASP, whose static constant erred by about 25% against measured oxides. That one was 1.6 to 1.8 times too high for five of nine films with much La or Zr, and only 0.4 to 0.6 of the four highest measured constants, those of Nb₂O₅, SrTa₂O₆, LaLuO₃ and a bismuth borate.", "electronic_dielectric_constant": 4.4, "static_dielectric_constant": 24.8, "mean_born_charges_e": {"Hf": 4.9, "La": 4.18, "O": -2.6, "Sc": 3.75, "Zr": 4.9}}, "run_times": ["r²SCAN+rVV10 relaxation, perturbation theory with a field and Allen–Feldman sums in our DFT code (102 atoms): 841 s on 16 vCPUs (AMD EPYC)."]}